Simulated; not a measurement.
{"formula": "La3Al2MoO9", "space_group": "P-3m1", "property": "a calculation that gave no result", "of": {"calculation": "magnetocrystalline anisotropy", "settings": {"functional": "r2SCAN", "self-consistent": false}}, "method": {"name": "magnetocrystalline anisotropy, for the crystal as relaxed in r²SCAN+U (U = 2.7 eV on Mo)", "program": "dft"}, "notes": ["The remaining notes are on the crystal's structure and ground state.", "The gap in r²SCAN+U may be too narrow, but a U on Mo or W can also open a gap in a crystal that is really a metal.", "r²SCAN+U can choose the wrong magnetic order, or give one to a crystal that really has none."], "caution": "The crystal's structure or ground state is in some doubt; see the notes after the results.", "structure": {"cell": {"a": 5.455, "c": 6.795}, "sites": [["La", "1a", 0, 0, 0], ["La", "2d", "1/3", "2/3", 0.3219], ["Al", "2d", "1/3", "2/3", 0.8408], ["Mo", "1b", 0, 0, 0.5], ["O", "3e", 0.5, 0, 0], ["O", "6i", 0.1729, 0.8271, 0.683]], "relaxed_in": "r²SCAN+U (U = 2.7 eV on Mo)", "starting_structure": "a calculated one from the Alexandria database"}, "ground_state": {"method": "r²SCAN+U", "program": "dft", "energy_above_hull_meV_per_atom": 73, "magnetic_order": "antiferromagnetic"}, "notes_on_the_results": {"notes": ["The anisotropy is not settled, since second variation couldn't be solved, and self-consistent runs alone aren't made for an order of so low a symmetry. The finest k-mesh has 45 points, with a smearing of 0.05 eV.", "The remaining notes are on the crystal's structure and ground state.", "A non-collinear magnetic order, of which none was calculated, is likely to be lower."]}, "run_times": {"this_calculation": ["r²SCAN single point with force-theorem magnetic anisotropy, stopped by an error (30 atoms, 36 k-points, spin-polarised): 36 s on 16 vCPUs (AMD EPYC).", "r²SCAN single point, 2 runs (30 atoms, spin-polarised): 15 s (45 k-points) and 16 s (36 k-points) on 16 vCPUs (AMD EPYC).", "pymatgen, Ewald sums of magnetic dipoles: 1 s on 4 vCPUs (AMD EPYC).", "Together these used 18 vCPU-minutes."]}}